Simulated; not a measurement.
{"formula": "Sr3Al2As4", "space_group": "C2/c", "property": "point defect", "of": {"defect": "Li on Sr's site", "site": ["Sr", "4e", 0, 0.0982, 0.25]}, "method": {"name": "DD-RSH-CAM supercell at one k-point, with the atoms held where r²SCAN+rVV10 left them after a search in PBEsol, and corrected for its size", "program": "VASP 6.6.1, with our DFT code for the band gap and the permittivities, and pydefect 0.10.1 for the correction", "known_error": "Four deep acceptors' levels were 0.4 to 1.2 eV deeper than measured."}, "notes": ["This Li has no valence electron left to give once the defect's charge is −1, so at +1 the further holes are on the host's atoms. Only the nearest neighbours are listed, so longer bonds may be left out.", "The remaining notes are on the crystal's structure and ground state.", "The gap in r²SCAN+rVV10 is typically 20 to 30% too narrow, by our tests."], "caution": "Some of these results are doubtful; see the notes after them.", "structure": {"cell": {"a": 13.5, "b": 10.442, "c": 6.806, "beta": 90.48}, "sites": [["Sr", "4e", 0, 0.0982, 0.25], ["Sr", "8f", 0.1221, 0.3704, 0.5381], ["Al", "8f", 0.205, 0.1234, 0.9189], ["As", "8f", 0.116, 0.3245, 0.0245], ["As", "8f", 0.159, 0.0822, 0.5741]], "relaxed_in": "r²SCAN+rVV10", "starting_structure": "a calculated one from the Materials Project"}, "values": {"host_band_gap_eV": 1.91, "stable_charges": [1, -1], "transition_levels": [{"charges": "+1/-1", "above_valence_band_eV": 0.24, "below_conduction_band_eV": 1.67}]}, "ground_state": {"method": "r²SCAN+rVV10", "program": "our DFT code", "energy_above_hull_meV_per_atom": 0, "magnetic_order": "none"}, "notes_on_the_results": {"notes": ["Charges from +1 to −1 were calculated, in a supercell of 54 atoms whose images lie 10.4 Å apart. There, at one mean-value k-point, away from Γ, VASP relaxed ten defect structures with PBEsol, and then, with r²SCAN+rVV10, the best at each charge that the defect held. A relaxation stops, often at its first step in the second functional, once it is predicted to gain under 4 meV more in the first or 8 meV in the second, and that gain is counted. One that runs out of steps may have up to 50 meV left. The size correction (after Kumagai and Oba) uses a static permittivity of 13.6 to 17.4 by axis. Of two sites it is on the one that is lowest at a charge of −1, by 0.04 eV in PBEsol. Its other charges were started only there, and on another site its levels may differ.", "VASP then ran DD-RSH-CAM on two of the defect's structures and on the perfect cell, with the atoms held. Those are the states that were stable in r²SCAN or might become so, and the hybrid hasn't tested any other charge. The valence-band top is the perfect cell's highest level, moved by r²SCAN's step from its k-point to the true top, and the gap of 1.9 eV is DD-RSH-CAM's by our DFT code. DD-RSH-CAM's share of exact exchange falls from 100% at short range to 12% at long range, which is the inverse of the crystal's electronic permittivity, and is half way between at 0.4 Å.", "As the Fermi level rises through the gap, the defect's charge goes from +1 to −1. (+1/−1) lies 0.24 eV above the valence-band top and 1.67 eV below the conduction-band bottom. It takes more than one electron at once (negative U), and there the charge 0 lies 0.22 eV higher by a hydrogen-like estimate.", "Counting from the valence-band top, the study from r²SCAN+rVV10's energies, in HSE06's gap of 1.8 eV, has (+1/−1) at 0.07 eV. That puts (+1/−1) 1.70 eV below HSE06's conduction-band bottom.", "At a charge of −1, it has 4 As at 2.79 to 3.05 Å and 2 Al at 3.57 Å, where Sr had 6 As at 3.07 to 3.23 Å and 2 Al at 3.59 Å (of which 2 As are now 3.55 to 3.59 Å away), and lies 0.4 Å off the site. At a charge of +1, it has 5 As at 2.68 to 3.08 Å and 1 Al at 3.19 Å, where Sr had 6 As at 3.07 to 3.23 Å and 2 Al at 3.59 Å (of which 1 Al is now 4.04 Å away and 1 As is now 3.71 Å away), and lies 0.5 Å off the site, and one As atom has moved 0.8 Å towards the defect's site, and two As have formed a bond of 2.56 Å."]}, "run_times": {"this_property": ["Our DFT code, r²SCAN DFPT permittivity and Born charges with their ground state (18 atoms, 50 k-points, further k-points of its own for the field's response): 3.0 min on 16 vCPUs (AMD EPYC).", "Our DFT code, RPA@r²SCAN dielectric matrix at one q-point with its ground state (18 atoms, 2 k-points, 2,001 empty bands, 150 eV screening cutoff): 91 s on 16 vCPUs (AMD EPYC).", "Our DFT code, DD-RSH-CAM single point (18 atoms, 36 k-points): 2.4 min on 32 vCPUs (AMD EPYC).", "Our DFT code, DD-RSH-CAM's screened stand-in single point with band energies (18 atoms, 36 k-points, bands at 2 k-points): 3.1 min on 32 vCPUs (AMD EPYC).", "Our DFT code, r²SCAN single point (18 atoms, 24 k-points): 7 s on 4 vCPUs (AMD EPYC).", "Our DFT code, r²SCAN single point (18 atoms, 90 k-points): 14 s on 16 vCPUs (AMD EPYC).", "Our DFT code, r²SCAN single point with band energies (18 atoms, 24 k-points, bands at 64 k-points): 16 s on 16 vCPUs (AMD EPYC).", "Our DFT code, r²SCAN single point with band energies, 2 runs (18 atoms): 12 s (24 k-points, bands at 5 k-points) and 27 s (50 k-points, bands at 4 k-points) on 4 vCPUs (AMD EPYC).", "Our DFT code, HSE06 single point with band energies (18 atoms, 36 k-points, bands at 1 k-point): 2.2 min on 32 vCPUs (AMD EPYC).", "Our DFT code, r²SCAN DFPT Γ-point phonons, permittivity and Born charges with their ground state (18 atoms, 30 k-points, further k-points of its own for the field's response): 7.4 min on 16 vCPUs (Intel Xeon).", "pydefect, finite-size charge corrections, 11 runs: 2 to 3 s each on 4 vCPUs (AMD EPYC), summing to 24 s.", "Its runs, timed or not, include those on the perfect crystal, and the semilocal search for the defect's structures."]}}